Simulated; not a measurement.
{"formula": "C7H14O6", "space_group": "C2", "property": "orbital make-up of the electronic states", "method": {"name": "r²SCAN+rVV10, with Löwdin's projections of the states", "program": "our DFT code", "known_error": "In our tests on 61 crystals, our DFT code and VASP agreed within 0.05 eV on a centre and 1 point on a share nine times in ten, but another choice of orbitals often changes a share by 10 to 60% of itself, and typically moves a centre by 0.1 eV, or by 0.3 for an early metal's d and 0.7 for a metal's p."}, "notes": ["Our DFT code projects the states on free atoms' orbitals, made orthogonal by Löwdin's method, and our own script averages over energy, so counts and shares are approximate.", "A shell's centre is the mean energy of the middle 80% of its filled states, over all its element's atoms, and its marks are the means around their 10% and 90% points. Its count includes its share of the bonds, so a formally empty shell has one too.", "Energies are from the valence-band top, and states are counted down to −12 eV. A shell may have gaps between its marks, so its centre is a mean and needn't be a level. Weight in a distant band can pull a mark far out, and the centre too.", "The shares of the highest filled and the lowest empty state are means over any states that are degenerate with them. Those within 0.3 eV can differ, since a flatter band nearby can outweigh that state.", "The remaining notes are on the crystal's structure and ground state.", "In a crystal of molecules, the gap in r²SCAN+rVV10 was typically 35 to 45% narrower than by G₀W₀ in our tests."], "caution": "Some of these results are doubtful; see the notes after them.", "structure": {"cell": {"a": 14.75, "b": 5.422, "c": 10.393, "beta": 100.26}, "sites": [["C", "4c", 0.0114, 0, 0.2055], ["C", "4c", 0.034, 0.794, 0.7284], ["C", "4c", 0.0626, 0.1642, 0.8697], ["C", "4c", 0.0966, 0.913, 0.6441], ["C", "4c", 0.1681, 0.0784, 0.7277], ["C", "4c", 0.2014, 0.5366, 0.1002], ["C", "4c", 0.2275, 0.2093, 0.641], ["H", "4c", 0.0301, 0.4734, 0.3247], ["H", "4c", 0.031, 0.3235, 0.9086], ["H", "4c", 0.0525, 0.9194, 0.1376], ["H", "4c", 0.055, 0.0341, 0.5725], ["H", "4c", 0.076, 0.6785, 0.802], ["H", "4c", 0.1034, 0.0624, 0.9513], ["H", "4c", 0.1027, 0.6967, 0.4962], ["H", "4c", 0.1299, 0.0639, 0.3165], ["H", "4c", 0.1422, 0.5234, 0.1504], ["H", "4c", 0.1842, 0.2511, 0.5464], ["H", "4c", 0.1874, 0.4363, 0.0081], ["H", "4c", 0.214, 0.73, 0.0806], ["H", "4c", 0.219, 0.5811, 0.3763], ["H", "4c", 0.2242, 0.5578, 0.6769], ["O", "4c", 0.0348, 0.6468, 0.3499], ["O", "4c", 0.0691, 0.1464, 0.3], ["O", "4c", 0.1213, 0.2636, 0.7873], ["O", "4c", 0.1431, 0.7385, 0.5793], ["O", "4c", 0.2194, 0.9246, 0.8229], ["O", "4c", 0.2299, 0.9261, 0.3017]], "relaxed_in": "r²SCAN+rVV10", "starting_structure": "a measured one from the Crystallography Open Database"}, "values": {"filled_shells": {"C 2p": {"electrons_per_atom": 2.6, "centre_eV": -5.27, "lower_mark_eV": -8.8, "upper_mark_eV": -1.6}, "H 1s": {"electrons_per_atom": 0.6, "centre_eV": -5.39, "lower_mark_eV": -10.2, "upper_mark_eV": -1.6}, "O 2p": {"electrons_per_atom": 4.7, "centre_eV": -3.63, "lower_mark_eV": -8.3, "upper_mark_eV": -0.6}}, "shares_within_0.3_eV_of_the_valence_band_top_percent": {"O 2p": 65, "C 2p": 27, "H 1s": 6, "the rest": 3}, "shares_within_0.3_eV_of_the_conduction_band_bottom_percent": {"H 1s": 35, "C 2p": 15, "O 2p": 4, "the rest": 45}, "shares_of_the_highest_filled_state_percent": {"O 2p": 64, "C 2p": 28, "H 1s": 5, "the rest": 3}, "shares_of_the_lowest_empty_state_percent": {"H 1s": 34, "C 2p": 15, "O 2p": 4, "the rest": 47}}, "ground_state": {"method": "r²SCAN+rVV10", "program": "our DFT code", "energy_above_hull_meV_per_atom": 217, "magnetic_order": "none"}, "notes_on_the_results": {"notes": ["What a shell has below the lowest energy that is counted, as in the 2s bands of N, O and F, is left out, so its count can be short. That limit may run through a band here, so the marks and centres of H 1s may depend on it.", "The rest of the states lies in shells that aren't named, such as most elements' outer s, or in no orbital, as between the atoms. At the conduction-band bottom it is so large that the named shells are a poor description.", "The remaining notes are on the crystal's structure and ground state.", "Its volume ends 6% smaller than in the measured structure from which it began. The calculation leaves out thermal and zero-point expansion."]}, "run_times": {"this_property": ["Our DFT code, r²SCAN+rVV10 single point with density of states (54 atoms, 75 k-points, 726-point k-mesh for the density of states): 2.8 min on 16 vCPUs (AMD EPYC)."]}}